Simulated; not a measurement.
{"series": "Exchange of hydroxide, oxide or water for C₂H₅NO₂, to give M(IV) with 1 × glycinate, at a net charge of +2", "what_changes": "the element M", "about": "These values are gathered from the members' own records, and the series may have further members that aren't given here. A pair of members is compared in the methods that have both. The methods disagree on it if two put it in opposite orders, each by more than any stated margin, and it's otherwise too close to tell if one is within that margin. Signs are counted likewise. A percentage is null where the mean size is within the margin. Agreement between methods doesn't show that they're right.", "quantities": [{"quantity": "log₁₀ K of exchange, with 12 outer waters", "methods_and_checks": ["Single points in def2-TZVPD and SMD water, with any CCSD(T) in a local approximation (DLPNO) and near its basis limit, on B3LYP-D4's structures and vibrations of the lowest forms that a learned potential proposed, at 25 °C. Any CCSD(T) has ωB97M-V's outer waters. All methods share their arrangements, which scatter by about 6 kJ/mol a solute, so small differences between members may be chance. We found too few measured constants of this sort to check it. As a rough guide, this is the check of our binding constants. Against 553 binding constants that were measured, or follow from measured constants, ωB97M-V's values with 12 outer waters were 2.5 powers of ten off on average (50% of their mean size), with a mean error of +1.8.", {"for": ["Ti"], "about": "The local approximation can err more for a metal's oxo ions than for other species. On seven such reactions it was within 0.04 eV of canonical CCSD(T) for four, and off by 1.0, 2.2 and 2.3 powers of ten for the rest, the last being for HMnO₄'s pKa with no outer waters, which it puts at −2.0 against the canonical −4.3 (about 50% off)."}], "members": [{"member": "Ti", "note": "[TiO(H₂O)₅]²⁺ + C₂H₅NO₂ ⇌ [TiO(C₂H₅NO₂)(H₂O)₄]²⁺ + H₂O.", "ωB97M-V": 2.5, "PBE0-D3(BJ)": 2.1, "r²SCAN-D4": 2.7, "CCSD(T)": 2.1}, {"member": "Zr", "note": "[Zr(OH)₂(H₂O)₆]²⁺ + C₂H₅NO₂ ⇌ [Zr(C₂H₅NO₂)(OH)₂(H₂O)₄]²⁺ + 2 H₂O.", "ωB97M-V": 0.6, "PBE0-D3(BJ)": 1.2, "r²SCAN-D4": 0.4, "CCSD(T)": 1.3}, {"member": "Hf", "note": "[Hf(OH)₂(H₂O)₆]²⁺ + C₂H₅NO₂ ⇌ [Hf(C₂H₅NO₂)(OH)₂(H₂O)₃]²⁺ + 3 H₂O.", "ωB97M-V": 5.0, "PBE0-D3(BJ)": 7.4, "r²SCAN-D4": 5.0, "CCSD(T)": 6.8}], "agreement": {"margin": 0.5, "all methods": {"on_each_member's_sign": {"agree": 2, "disagree": 0, "too_close_to_tell": 1}, "on_each_pair's_order": {"agree": 3, "disagree": 0}}, "PBE0-D3(BJ) against ωB97M-V": {"on_each_member's_sign": {"agree": 3, "disagree": 0}, "on_each_pair's_order": {"agree": 3, "disagree": 0}, "mean_difference": 0.867, "mean_absolute_difference_as_percent_of_the_mean_size": 42.0, "mean_absolute_difference_in_changes_between_members_as_percent_of_their_mean_size": 63.6}, "r²SCAN-D4 against ωB97M-V": {"on_each_member's_sign": {"agree": 2, "disagree": 0, "too_close_to_tell": 1}, "on_each_pair's_order": {"agree": 3, "disagree": 0}, "mean_difference": 0.0, "mean_absolute_difference_as_percent_of_the_mean_size": 4.9, "mean_absolute_difference_in_changes_between_members_as_percent_of_their_mean_size": 9.1}, "CCSD(T) against ωB97M-V": {"on_each_member's_sign": {"agree": 3, "disagree": 0}, "on_each_pair's_order": {"agree": 3, "disagree": 0}, "mean_difference": 0.7, "mean_absolute_difference_as_percent_of_the_mean_size": 35.8, "mean_absolute_difference_in_changes_between_members_as_percent_of_their_mean_size": 50.0}}}, {"quantity": "log₁₀ K of exchange, with no outer waters", "methods_and_checks": ["Single points in def2-TZVPD and SMD water, with any CCSD(T) in a local approximation (DLPNO) and near its basis limit, on B3LYP-D4's structures and vibrations of the lowest forms that a learned potential proposed, at 25 °C. Each species' form was chosen by ωB97M-V, allowing for outer waters, and so needn't be its lowest without them, or in another method. We found too few measured constants of this sort to check it. As a rough guide, this is the check of our binding constants. Against 553 binding constants that were measured, or follow from measured constants, ωB97M-V's values with no outer waters were 9.3 powers of ten off on average (185% of their mean size), with a mean error of +9.3.", {"for": ["Ti"], "about": "The local approximation can err more for a metal's oxo ions than for other species. On seven such reactions it was within 0.04 eV of canonical CCSD(T) for four, and off by 1.0, 2.2 and 2.3 powers of ten for the rest, the last being for HMnO₄'s pKa with no outer waters, which it puts at −2.0 against the canonical −4.3 (about 50% off)."}], "members": [{"member": "Ti", "note": "[TiO(H₂O)₅]²⁺ + C₂H₅NO₂ ⇌ [TiO(C₂H₅NO₂)(H₂O)₄]²⁺ + H₂O.", "ωB97M-V": 4.3, "PBE0-D3(BJ)": 5.0, "r²SCAN-D4": 4.9, "LC-ωPBE-D3(BJ)": 4.5, "CCSD(T)": 3.9}, {"member": "Zr", "note": "[Zr(OH)₂(H₂O)₆]²⁺ + C₂H₅NO₂ ⇌ [Zr(C₂H₅NO₂)(OH)₂(H₂O)₄]²⁺ + 2 H₂O.", "ωB97M-V": 6.9, "PBE0-D3(BJ)": 6.7, "r²SCAN-D4": 6.6, "LC-ωPBE-D3(BJ)": 7.3, "CCSD(T)": 7.6}, {"member": "Hf", "note": "[Hf(OH)₂(H₂O)₆]²⁺ + C₂H₅NO₂ ⇌ [Hf(C₂H₅NO₂)(OH)₂(H₂O)₃]²⁺ + 3 H₂O.", "ωB97M-V": 8.2, "PBE0-D3(BJ)": 9.2, "r²SCAN-D4": 7.5, "LC-ωPBE-D3(BJ)": 9.9, "CCSD(T)": 10.1}], "agreement": {"margin": 0.5, "all methods": {"on_each_member's_sign": {"agree": 3, "disagree": 0}, "on_each_pair's_order": {"agree": 3, "disagree": 0}}, "PBE0-D3(BJ) against ωB97M-V": {"on_each_member's_sign": {"agree": 3, "disagree": 0}, "on_each_pair's_order": {"agree": 3, "disagree": 0}, "mean_difference": 0.5, "mean_absolute_difference_as_percent_of_the_mean_size": 9.8, "mean_absolute_difference_in_changes_between_members_as_percent_of_their_mean_size": 30.8}, "r²SCAN-D4 against ωB97M-V": {"on_each_member's_sign": {"agree": 3, "disagree": 0}, "on_each_pair's_order": {"agree": 3, "disagree": 0}, "mean_difference": -0.133, "mean_absolute_difference_as_percent_of_the_mean_size": 8.2, "mean_absolute_difference_in_changes_between_members_as_percent_of_their_mean_size": 33.3}, "LC-ωPBE-D3(BJ) against ωB97M-V": {"on_each_member's_sign": {"agree": 3, "disagree": 0}, "on_each_pair's_order": {"agree": 3, "disagree": 0}, "mean_difference": 0.767, "mean_absolute_difference_as_percent_of_the_mean_size": 11.9, "mean_absolute_difference_in_changes_between_members_as_percent_of_their_mean_size": 38.5}, "CCSD(T) against ωB97M-V": {"on_each_member's_sign": {"agree": 3, "disagree": 0}, "on_each_pair's_order": {"agree": 3, "disagree": 0}, "mean_difference": 0.733, "mean_absolute_difference_as_percent_of_the_mean_size": 15.5, "mean_absolute_difference_in_changes_between_members_as_percent_of_their_mean_size": 59.0}}}, {"quantity": "the product's shortest bond from the centre to that ligand, in Å", "methods_and_checks": ["B3LYP-D4 in C-PCM water, with no outer waters. Each species' form was chosen by ωB97M-V, allowing for outer waters, and so needn't be its lowest without them, or in another method."], "members": [{"member": "Ti", "note": "In [TiO(C₂H₅NO₂)(H₂O)₄]²⁺.", "B3LYP-D4": 1.93}, {"member": "Zr", "note": "In [Zr(C₂H₅NO₂)(OH)₂(H₂O)₄]²⁺.", "B3LYP-D4": 2.284}, {"member": "Hf", "note": "In [Hf(C₂H₅NO₂)(OH)₂(H₂O)₃]²⁺.", "B3LYP-D4": 2.32}]}]}